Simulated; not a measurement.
{"step": "Hf(HCl)NCl* → HfNCl* + HCl*", "face": "HfN(100)", "about": "Part of a network of reactions for the thermal atomic layer deposition of HfN on itself. The slab was cut from the crystal at rev-vdW-DF2's lattice (a = 4.529 Å), and is 6.9 Å thick, with its lowest 50% of atoms held and Hf and N outermost. In rev-vdW-DF2 it had the lowest surface energy of 6 endings with the film's own formula, of 6 low-index faces that aren't polar, each in its smallest cell. In rev-vdW-DF2's tests of this slab with Cl, CO and an adatom, a finer k-mesh than the energies' moved an energy of adsorption by up to 0.02 eV (1.1%), a wider cell (where the site was the same) by 0.01 eV (0.6%), and more held layers by 0.07 eV (3.0%), where the percentages are of those energies' mean size. Its low work function can bring the program's warning of density in the vacuum, but 7.5 Å more vacuum moved the energies of NH₃, NH₂ and Br by at most 0.001 eV (0.1% of their binding). Vibrations are taken on a rigid slab, so by the reduced mass the stretch of a bond to one of its N, other than H's, can be a quarter or more too low.", "method": "Plane-wave PAW DFT in our DFT code. rev-vdW-DF2 made the structures and vibrations, from starts that learned potentials proposed, and r²SCAN+rVV10, optB88-vdW and RPBE are single points on those structures. optB88-vdW is close kin to rev-vdW-DF2, so their agreement shows little, and RPBE has no dispersion, so it binds large fragments too weakly. A star marks what is adsorbed. Each fragment is alone in its cell on a clean face, where a film that grows is crowded and rough. Energies are electronic, with no zero-point energy unless they say so. The slab is Hf40N40, with its lowest 40 atoms held, in a cell of 1.03 nm² by 25 Å, with a dipole correction. Its k-mesh is 2×2 shifted for structures and 3×3 for energies, which are extrapolated from a Gaussian smearing of 0.2 eV. Each energy had a search for lower electronic states. rev-vdW-DF2's also tested for a magnet, and the other methods have spin only where it found one. Wavenumbers are with the slab held still, so by the reduced mass the stretch of a bond to one of its atoms is too low, by up to about half where that atom is much the lighter. Reactants and products are each at their lowest found, and apart, from runs that aren't among those timed here. Atoms count as bonded within 1.22 times the sum of their covalent radii plus 0.1 Å, and hollows of different stacking aren't told apart.", "search": "The learned potential PET-MAD began 36 scans and 80 guesses with the bonds half made, and refined the lowest, which it also tried at 24 other places. Another learned potential climbed from 32 copies of the lowest tops. DFT tried 3 of the lowest paths, and a lower one may exist. Moves between sites and conformers are taken to be faster than the step. One calculator jumped between all these structures, which is the likely cause of any warning on its trajectory's energy.", "known_errors": ["Against 15 barriers of small molecules on Ru, Rh, Ir and NiAl, derived from measurements (three are those of functionals that match molecular beams, one of them RPBE), the mean absolute error was 0.41 eV (46% of the mean size) in rev-vdW-DF2, 0.50 (55%) in r²SCAN+rVV10, 0.35 (39%) in optB88-vdW and 0.16 (18%) in RPBE. On average rev-vdW-DF2 put the 7 from the gas 0.56 eV (77%) too low, the 5 splittings on the surface 0.29 eV (31%) too low and the 3 recombinations 0.28 eV (22%) too high. In rev-vdW-DF2, 29 differences between them of over 0.2 eV (0.87 on average) were 58% off, and 86% had the right sign. So rev-vdW-DF2 missed our pass mark (0.2 eV and 25%, with differences under 50% off and 85% right in sign). RPBE met it. Trends between faces are barely tested. No measured case had a halogen, a precursor or a large ligand, or was on Mo or a silicide.", "In all 26 whole reactions that were checked against tabulated enthalpies (of metal halides, carbonyls and RuO₄), all four methods put the way from the gaseous precursor to the film too far uphill, by a mean 1.6 to 1.9 eV a molecule (47% to 57% of the mean size). Their spread doesn't show this error, and how it's shared among the steps is unknown.", "A random 162 steps were searched again on PET-MAD alone, about three times as hard and from another seed. In rev-vdW-DF2 its top was over 0.1 eV lower (about 14% of a typical barrier) in 24, and that much higher in 11. Only 10 of the lower ones were converged saddles that lead to the products, and those were at most 0.5 eV lower.", "As a test of the program alone, VASP made r²SCAN+rVV10 single points on the same structures for 1099 steps of smaller fragments without spin. Its barriers differed from our DFT code's by a mean 0.004 eV (0.6% of their mean size), and by at most 0.03."], "outcome": "The top is a saddle that was converged on DFT's forces, with a negative curvature along its mode. DFT relaxations from its two sides gave the structures before and after it. Those could stop at 0.05 eV/Å, so either may be a shelf and no true minimum.", "top_above_the_reactants_eV": {"rev-vdW-DF2": 0.25, "r²SCAN+rVV10": 0.32, "optB88-vdW": 0.25, "RPBE": 0.17, "range": "0.15 eV, 61% of their mean size (0.07 eV without RPBE)"}, "rates": {"about": "By transition-state theory, at kT/h over the highest in free energy of the top and the two sides, with no tunnelling, diffusion or count of equivalent paths. Where two fragments meet, a constant is per site, and is to be multiplied by both coverages. The adsorbate's atoms vibrate harmonically on a rigid slab, with imaginary modes and those under 50 cm⁻¹ raised to that, which understates the entropy of what is loosely bound.", "°C": [200, 300, 400], "forward": {"rev-vdW-DF2_zero_point_change_to_the_top_eV": -0.02, "rev-vdW-DF2_prefactor_over_the_top_at_300_°C_per_s": "5.4e+12", "log10_rate_constant_per_s": {"rev-vdW-DF2": [10.2, 10.7, 11.0], "r²SCAN+rVV10": [9.5, 10.1, 10.5], "optB88-vdW": [10.3, 10.7, 11.0], "RPBE": [11.0, 11.4, 11.6], "range": [1.5, 1.3, 1.1], "range_without_RPBE": [0.8, 0.6, 0.5]}}}, "in_rev-vdW-DF2": {"apart": {"Hf(HCl)NCl*": "Hf to 4 Hf and 1 N; Cl to 1 Hf; N to 1 Hf", "HfNCl*": "Hf to 4 Hf and 1 N; Cl to 1 Hf; N to 1 Hf"}, "along_the_path": {"before": {"eV_against_the_top_on_the_structures_mesh": -0.25, "parting_Hf1–Cl2_Å": 2.78, "bonded": "Hf to 4 Hf and 1 N; Cl to 1 Hf; N to 1 Hf"}, "top": {"eV_against_the_top_on_the_structures_mesh": 0.0, "parting_Hf1–Cl2_Å": 3.49, "bonded": "Hf to 4 Hf and 1 N; Cl to 1 Hf; N to 1 Hf"}, "after": {"eV_against_the_top_on_the_structures_mesh": -0.46, "parting_Hf1–Cl2_Å": 5.24, "bonded": "Hf to 4 Hf and 1 N; Cl to 1 Hf (×2); N to 1 Hf"}}, "at_the_top": {"bonds_to_the_slab_Å": {"Hf1–N(s)": [2.09], "Hf1–Hf(s)": [2.98, 3.17, 3.17, 3.19], "Cl4–Hf(s)": [2.67], "N5–Hf(s)": [1.96]}, "own_bonds_Å": {"Cl2–H3": 1.3, "Hf1–Cl4": 2.59, "Hf1–N5": 1.92}, "bader_charge_e": -0.89, "bader_charges_e": {"Hf1": 1.36, "Cl2": -0.3, "H3": 0.25, "Cl4": -0.76, "N5": -1.45}, "work_function_eV": {"clean": 2.87, "with_it": 3.54}, "d_band_centre_of_the_bonded_atoms_when_clean_eV": 1.44, "largest_move_of_a_slab_atom_Å": 0.38, "wavenumbers_cm-1": "36i 16 47 59 72 101 148 160 165 176 243 282 635 720 2760", "structure_Å": "Hf1 0.00 0.00 2.07; Cl2 1.73 -2.26 4.10; H3 2.66 -2.25 5.00; Cl4 1.17 2.25 2.61; N5 -0.85 -1.72 2.14; Hf(s) 1.07 2.13 -0.05; Hf(s) 2.10 -1.03 -0.06; Hf(s) -2.10 1.08 -0.05; Hf(s) -1.05 -2.09 0.23; N(s) 0.01 0.03 -0.01"}}, "notes": ["HCl* has no energy, as it relaxed to Cl* + H*."], "doubts": ["Some of these results are doubtful; see the notes after them."], "notes_on_the_results": {"doubts": ["No minimum was found for HCl on this face, so the barrier leaves out the products. With HCl as a gas they lie 0.41 eV above the reactants in rev-vdW-DF2, and 0.15 eV above this top, so freeing it takes at least that much more."]}, "run_times": ["a search for a fragment's poses with the learned potential PET-MAD (85 atoms): 811 s on 16 vCPUs (Intel Xeon).", "a search for a step's saddles with the learned potential PET-MAD (85 atoms): 2,302 s on 16 vCPUs (AMD EPYC).", "rev-vdW-DF2 search for a saddle and its ends in our DFT code, with the learned potential PET-MAD choosing the steps, 2 runs (85 atoms): 3,008 to 3,762 s each on 16 vCPUs (Intel Xeon).", "rev-vdW-DF2 relaxation of a slab in our DFT code (80 atoms): 41 s on 16 vCPUs (AMD EPYC).", "rev-vdW-DF2 single point on a slab in our DFT code, with a search for lower electronic states, 3 runs (80 to 85 atoms): 50 to 1,245 s each on 16 vCPUs (AMD EPYC, Intel Xeon).", "r²SCAN+rVV10 single point on a slab in our DFT code, with a search for lower electronic states, 2 runs (80 to 85 atoms): 185 to 356 s each on 16 vCPUs (AMD EPYC, Intel Xeon).", "optB88-vdW single point on a slab in our DFT code, with a search for lower electronic states, 2 runs (80 to 85 atoms): 68 to 93 s each on 16 vCPUs (AMD EPYC).", "RPBE single point on a slab in our DFT code, with a search for lower electronic states, 2 runs (80 to 85 atoms): 60 to 76 s each on 16 vCPUs (AMD EPYC, Intel Xeon).", "searches for saddles and their ends with a learned potential, and not DFT (85 atoms): 37 s on one shared H100.", "rev-vdW-DF2 force constants of an adsorbate by finite differences in our DFT code (85 atoms): 971 s on 16 vCPUs (Intel Xeon)."]}